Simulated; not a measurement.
{"property": "capture of carriers at a defect's level", "host": "Hf₀.₅Zr₀.₅O₂ in hafnia's polar orthorhombic form, with Hf and Zr in alternate (001) planes", "formula": "HfZrO4", "space_group": "Pc", "defect": "Y on a site of Zr next to a vacancy of O", "symbol": "Y_Zr–v_O", "level": "(+1/0)", "lies_on": "site 1 of O's 4 kinds (1 Hf and 2 Zr at a mean 2.11 Å in the crystal)", "series": ["Capture at the levels of Y_Zr–v_O in Hf₀.₅Zr₀.₅O₂ in hafnia's polar orthorhombic form, with Hf and Zr in alternate (001) planes", "Capture at the (+1/0) level of Y_Zr in Hf₀.₅Zr₀.₅O₂ in hafnia's polar orthorhombic form, with Hf and Zr in alternate (001) planes, alone and with a neighbouring defect", "Capture at the (+1/0) level of v_O in Hf₀.₅Zr₀.₅O₂ in hafnia's polar orthorhombic form, with Hf and Zr in alternate (001) planes, alone and with a neighbouring defect"], "method": "Every value is calculated by DFT, and not measured, in our plane-wave PAW DFT code. Each is under its method's name: the screened hybrid HSE06; DD-r²SCAN, which is r²SCAN with a share of 1/ε∞ = 0.205 of unscreened exact exchange; the middle-range hybrid HISS; or plain r²SCAN, whose gap is too narrow. The cell has 144 sites, on r²SCAN's lattice, with one mean-value k-point and smooth cutoffs centred on 510 eV (HSE06 and HISS) and 540 eV (DD-r²SCAN and r²SCAN). Each charge's start came from a search of many sites, shapes and spins in r²SCAN and HSE06, on an earlier build. HSE06 relaxed those starts. To find two states that a downhill path joins, one charge's structure is then given the other charge and relaxed. Each method relaxed both states at those spins, and followed each along the line through the minima, with closed shells kept unpolarised. Lower electronic states were searched for at both minima's structures, and not at the other points. The points take a looser SCF tolerance than the default, which moved a test's energy by under 0.2 meV. Where the carrier leaves its orbital on the defect, the difference of the two curves is extended as a straight line. Levels have Kumagai and Oba's correction (Phys. Rev. B 89, 195205), and count from that method's own band edges. The ions beyond the cell are added, as a second vibration that a point charge displaces, to the relaxation energies, Huang–Rhys factors, light, barriers and cross-sections. Cross-sections follow Alkauskas, Yan and Van de Walle (Phys. Rev. B 90, 075202), on each method's anharmonic curves. All take HSE06's electron–phonon coupling with the bands within 26 meV of the edge, uncorrected for the cell's charge, and a point charge's Sommerfeld factor at HSE06's harmonic mean mass. That analysis is by our own code. There is no spin–orbit coupling, dispersion term, vibrational entropy or narrowing of the gap by vibrations.", "lab_check": {"result": "This kind missed most of the marks that were set before it was compared with measurements. Only its levels passed. The figures are HSE06's, mostly for Si, Ge and GaN, and no gate oxide or silicon nitride was checked.", "levels": "Passed in HSE06 and DD-r²SCAN, and missed in the other two. 55 of 57 were found, and missed by 0.13 eV on average (10% of the gap), and by up to 0.67. DD-r²SCAN's missed by 0.13, HISS's by 0.18 and r²SCAN's by 0.28. Differences within a host missed by 0.14 eV, which is 90% of their mean size, though those over 0.2 eV had the right sign in 93% of pairs. The only three in oxides (Ga₂O₃ and ZnO) were all about 0.4 eV too shallow (34 to 71% of their depth). HSE06's gaps of GaN and AlN are 8% too narrow, and the other hybrids' 5 to 16% too wide. Oxides' gaps may be further off.", "relaxation_energies": "Missed. 20 were too large by 0.17 eV on average (53% of the measured mean), as an offset and not a factor, and the other hybrids' were larger still. In GaN about 0.07 eV of that comes from how the measured ones are defined. Changes within a host were good to 28%, and those over 0.1 eV had the right sign in 96% of pairs. Ten phonon energies were 37% too low, largely as they leave out the ions beyond the cell.", "light": "Missed. All 16 energies were too low, by 0.45 eV on average (17%; DD-r²SCAN's missed by 12% and HISS's by 11%) and by up to 1.3 in ZnO, though changes over 0.2 eV within a host all had the right sign. Ten widths in GaN were within 11% on average, but their order was unreliable.", "cross_sections": "Missed badly. 30 of 44 got a value. The 16 that release under three times their relaxation energy were off by a median factor of 10, and by up to 10⁵. The other 14 were off by a median factor of about 6,000, and by up to 10¹⁰ or more, nearly all too low, as were all 7 at attractive centres.", "barriers": "Missed. The cross-sections' own had a value for only 11, which missed by 0.02 eV on average, or as much as their size. Of the 16 classical barriers on the curves, 8 were under 0.1 eV, and the rest were 0.12 to 2.3 eV. So a high barrier or a small cross-section here doesn't show that the real capture is slow."}, "known_error": "A random sample, of 69 levels of 25 defects, was repeated in HSE06 in a cell about twice as large, at one k-point. In gaps over 2 eV the levels moved by 0.3% of the gap on average, the relaxation energies by 1.5% of their mean and the barriers by 5% of theirs. In narrower gaps those were 1.3%, 7% and 27%, the last mostly in a few cases. Cross-sections typically moved under twofold, but at worst by over 10⁵ (in Ge). By the later, fuller set of those repeats, about one in nine distances between the minima, and one in seven Huang–Rhys factors, moved by 10% or more. Searching 26 crossings in all coordinates changed their barriers by about 20% of their mean, and lowered 5 by over 0.1 eV. In a small cell, VASP's HSE06 repeated 172 sums of the two relaxation energies to 0.3% of their mean in the wider gaps, and to 0.5% in the narrower. In one more it ended in another electronic state, and was 55% higher. A barrier that rests on an extended curve is rough. Searching 61 defects again, with three times the random moves, found a lower state at 7 of their 183 stable charges (4%).", "definitions": "Q is the mass-weighted distance along the straight line from the higher charge's minimum (x = 0) to the lower's (x = 1). A charge's relaxation energy is its energy at the other's structure above its own minimum. Its phonon energy is from the cell's curvature along Q about that minimum, and its Huang–Rhys factor counts the phonons in its relaxation. A barrier on the curves is the least classical energy at which the two states meet, with the carrier at its band's edge. Tunnelling or a crossing off the line can make a real activation energy far lower, and a repulsive centre's field adds to it. Marcus's is (released − λ)²/4λ, for the mean relaxation energy λ, where the two are within twofold. A capture is inverted if it releases more than the final charge's relaxation energy. Light's energies are vertical ones, between the level and that band's edge. They're given where they lie in the gap and both charges keep the carrier on the defect, and don't show that it glows. A width is at half height, for a Gaussian. It takes one vibration along the line for all those in the cell, and so is narrower than they would give wherever soft and stiff ones both take part. A cross-section is for direct capture by many phonons alone, into one final structure, and is the coefficient over √(3kT/m), with the density-of-states mass. It leaves out capture through excited or hydrogen-like states, other vibrations, Auger capture and light, so a real one can be far larger. The carrier is taken to be in its band, though many oxides trap holes by themselves. A host's atom between the sites, with an empty site beside it, has sometimes just swung aside by about 1 Å, with its bonds whole. A small v is a vacancy.", "notes_with_values_in_HSE06_unless_they_name_another_method": ["In this host HSE06 traps a hole with no defect, about 0.35 eV from its band's edge. So a defect binds one only by as much as its level is deeper than that."], "band_gap_eV": {"HSE06": 5.62, "DD-r²SCAN": 6.33, "HISS": 6.49, "r²SCAN": 4.47}, "level_above_valence_band_eV": {"HSE06": 3.89, "DD-r²SCAN": 4.21, "HISS": 4.52, "r²SCAN": 3.06}, "distance_between_the_minima_u½Å": {"HSE06": 3.05, "DD-r²SCAN": 3.07, "HISS": 3.1, "r²SCAN": 3.03}, "longest_move_of_an_atom_Å": {"HSE06": 0.24, "DD-r²SCAN": 0.24, "HISS": 0.24, "r²SCAN": 0.24}, "part_of_each_relaxation_energy_from_ions_beyond_the_cell_eV": 0.29, "states": [{"charge": 1, "net_spin_μB": 0, "structure_in_HSE06": "One Y lies on a 7-fold site of Zr, with 7 O at 2.17 to 2.89 Å. A 3-fold site of O is empty, 2.12 Å from the Y.", "relaxation_energy_eV": {"HSE06": 1.16, "DD-r²SCAN": 1.19, "HISS": 1.25, "r²SCAN": 1.09}, "phonon_energy_meV": {"HSE06": 28, "DD-r²SCAN": 28, "HISS": 29, "r²SCAN": 27}, "Huang_Rhys_factor": {"HSE06": 35.0, "DD-r²SCAN": 35.0, "HISS": 37.0, "r²SCAN": 33.0}}, {"charge": 0, "net_spin_μB": 1, "structure_in_HSE06": "One Y lies on a 7-fold site of Zr, with 7 O at 2.20 to 3.00 Å. A 3-fold site of O is empty, 2.00 Å from the Y.", "relaxation_energy_eV": {"HSE06": 1.18, "DD-r²SCAN": 1.22, "HISS": 1.28, "r²SCAN": 1.11}, "phonon_energy_meV": {"HSE06": 29, "DD-r²SCAN": 30, "HISS": 30, "r²SCAN": 28}, "Huang_Rhys_factor": {"HSE06": 34.0, "DD-r²SCAN": 35.0, "HISS": 36.0, "r²SCAN": 32.0}}], "electron_capture": {"reaction": "Y_Zr–v_O(+1) + e⁻ → Y_Zr–v_O(0)", "centre": "attractive", "energy_released_eV": {"HSE06": 1.73, "DD-r²SCAN": 2.12, "HISS": 1.98, "r²SCAN": 1.41}, "barrier_rests_on_an_extended_curve_in": "HSE06 and r²SCAN", "barrier_on_the_curves_eV": {"HSE06": 0.07, "r²SCAN": 0.02}, "Marcus's_barrier_eV": {"HSE06": 0.07, "DD-r²SCAN": 0.17, "HISS": 0.1, "r²SCAN": 0.02}, "emitted_light_eV": {"HSE06": 0.55, "DD-r²SCAN": 0.9, "HISS": 0.7, "r²SCAN": 0.3}, "its_width_at_0_K_eV": {"DD-r²SCAN": 0.52, "HISS": 0.53}, "absorbed_light_that_frees_the_carrier_eV": {"HSE06": 2.89, "DD-r²SCAN": 3.31, "HISS": 3.23, "r²SCAN": 2.5}, "doubts_on_the_cross_section": "An attractive centre often captures much faster through its hydrogen-like states.", "direct_multiphonon_cross_section_at_300_K_cm²": {"HSE06": 6.9e-15, "DD-r²SCAN": 3.9e-16, "HISS": 2.6e-15, "r²SCAN": 2.3e-14}, "its_range_among_the_hybrids_in_decades": 1.2, "in_HSE06": {"coupling_eV_per_u½Å": 0.013, "coupling_taken_at": "Y_Zr–v_O(0)", "Sommerfeld_factor_at_300_K": 9.2, "coefficient_at_300_K_cm³_per_s": 6e-08, "cross_section_cm²": {"150 K": 8.1e-15, "450 K": 6.6e-15}, "its_activation_energy_near_300_K_eV": 0.0}}, "hole_capture": {"reaction": "Y_Zr–v_O(0) + h⁺ → Y_Zr–v_O(+1)", "centre": "neutral", "energy_released_eV": {"HSE06": 3.89, "DD-r²SCAN": 4.21, "HISS": 4.52, "r²SCAN": 3.06}, "barrier_on_the_curves_eV": {"HISS": "over 2.5"}, "Marcus's_barrier_eV": {"HSE06": 1.58, "DD-r²SCAN": 1.87, "HISS": 2.09, "r²SCAN": 0.87}, "emitted_light_eV": {"HSE06": 2.73, "DD-r²SCAN": 3.02, "HISS": 3.27, "r²SCAN": 1.97}, "its_width_at_0_K_eV": {"HSE06": 0.51, "DD-r²SCAN": 0.52, "HISS": 0.53, "r²SCAN": 0.5}, "absorbed_light_that_frees_the_carrier_eV": {"HSE06": 5.07, "DD-r²SCAN": 5.43, "HISS": 5.79, "r²SCAN": 4.17}, "doubts_on_the_cross_section": "In HSE06 the capture releases over three times its relaxation energy, where one vibration gives far too little, and other routes usually take over.", "direct_multiphonon_cross_section_at_300_K_cm²": {"HSE06": "under 1e-24", "DD-r²SCAN": "under 1e-24", "HISS": "under 1e-24", "r²SCAN": "under 1e-24"}, "in_HSE06": {"coupling_eV_per_u½Å": 0.0042, "coupling_taken_at": "Y_Zr–v_O(+1)", "Sommerfeld_factor_at_300_K": 1.0}}, "agreement_between_methods": {"the_level_lies": {"in the gap's upper half": "HSE06, DD-r²SCAN, HISS and r²SCAN"}, "the_lower_barrier_on_the_curves_is": {"the electron's": "HSE06, DD-r²SCAN, HISS and r²SCAN"}, "the_electron's_capture_is": {"inverted": "HSE06, DD-r²SCAN, HISS and r²SCAN"}, "the_hole's_capture_is": {"inverted": "HSE06, DD-r²SCAN, HISS and r²SCAN"}, "range_of_λ_among_the_hybrids_as_percent_of_its_mean": 8}, "atoms_in_HSE06": {"orbital_that_takes_the_carrier": "By Löwdin's projections at x = 0.5 and one k-point, which can make like atoms differ, it has 27% on Hf1 (mostly d), 24% on Y1 (mostly d) and 19% on Zr1 (mostly d), and 3% on the half of the atoms that is furthest from the defect.", "bonds_and_near_distances_that_change_most_Å_from_+1_to_0": ["Hf1–Zr1 3.818 → 3.587", "Hf1–Y1 4.032 → 3.815", "Zr1–O11 2.900 → 3.104", "Zr1–Y1 3.970 → 3.793", "Hf2–O2 2.319 → 2.168", "O8–Y1 2.887 → 2.999", "O3–Y1 2.221 → 2.313", "Zr2–O2 2.439 → 2.352", "O10–Hf1 2.099 → 2.176"], "shortest_distances_between_a_vacancy's_neighbours_Å": ["Hf–Zr 3.82 → 3.59 (3.42 in the perfect crystal)", "Zr–Y 3.97 → 3.79 (3.76 in the perfect crystal)", "Hf–Y 4.03 → 3.82 (3.72 in the perfect crystal)"], "columns": "atom | place at x = 0, in Å from the defect's middle | move to x = 1, in Å | moments at x = 0 and 1, in μB | Bader charges likewise", "nearest_atoms": ["Y1 | -0.42 0.88 0.42 | 0.04 -0.09 -0.07 | 0.00 0.21 | 2.25 2.17", "O1 | 1.02 1.94 1.66 | 0.00 -0.04 -0.02 | 0.00 0.00 | -1.39 -1.39", "O2 | 1.15 -2.86 -0.95 | 0.02 -0.23 -0.03 | 0.00 0.04 | -1.41 -1.43", "O3 | -1.70 2.22 1.64 | 0.01 -0.01 -0.02 | 0.00 0.01 | -1.39 -1.39", "O4 | -1.06 -0.23 2.26 | 0.01 0.00 -0.02 | 0.00 0.00 | -1.38 -1.39", "O5 | -2.10 -0.29 -0.50 | -0.09 0.03 0.01 | 0.00 0.02 | -1.39 -1.39", "O6 | -1.55 2.25 -0.98 | 0.01 -0.01 -0.01 | 0.00 0.00 | -1.40 -1.40", "O7 | 1.18 1.83 -0.98 | 0.02 0.04 -0.01 | 0.00 0.01 | -1.40 -1.40", "Hf1 | -0.16 -1.98 -2.42 | 0.04 0.05 0.10 | 0.00 0.26 | 2.73 2.40", "Zr1 | 2.40 -1.91 0.41 | -0.11 0.01 -0.07 | 0.00 0.21 | 2.70 2.56", "O8 | 1.48 -0.74 1.88 | 0.08 -0.05 0.12 | 0.00 0.03 | -1.41 -1.41", "O9 | 2.94 -0.20 -0.48 | 0.04 0.02 0.04 | 0.00 0.02 | -1.38 -1.39", "Zr2 | -0.42 -4.21 0.34 | 0.00 -0.01 -0.01 | 0.00 0.01 | 2.74 2.74", "O10 | -1.69 -2.88 -3.54 | 0.01 0.02 0.03 | 0.00 0.01 | -1.38 -1.39", "Hf2 | 2.56 -4.22 -2.21 | -0.01 0.00 -0.02 | 0.00 0.01 | 2.78 2.78", "O11 | 4.17 -0.27 2.03 | 0.06 0.06 0.05 | 0.00 0.00 | -1.39 -1.39"]}, "curves_in_HSE06": {"columns": "x | Q in u½Å | the cell's energy in eV above its own minimum, of Y_Zr–v_O(+1) | of Y_Zr–v_O(0). Brackets mark a point that the curve leaves out, as one charge's electrons are changing their state there or before it, and a dash one that wasn't obtained.", "points": ["-1.72 | -5.24 | 2.604 | –", "-1.27 | -3.86 | 1.403 | –", "-0.83 | -2.53 | 0.601 | (2.189)", "-0.40 | -1.22 | 0.140 | (1.660)", "0.00 | 0.00 | 0.000 | 0.894", "0.25 | 0.76 | 0.055 | 0.514", "0.50 | 1.53 | 0.218 | 0.232", "0.75 | 2.29 | 0.491 | 0.059", "1.00 | 3.05 | 0.874 | 0.000", "1.39 | 4.23 | 1.682 | 0.145", "1.78 | 5.44 | 2.782 | 0.606", "2.18 | 6.67 | 4.172 | 1.404", "2.60 | 7.94 | 5.908 | 2.602"]}, "host_crystal": {"primitive_cell_Å": ["0.0000 5.0511 0.0000", "-0.0077 0.0000 5.0781", "5.2654 0.0000 -0.0080"], "supercell_matrix": [[-2, 1, -1], [1, -2, -1], [-1, -2, 1]], "nearest_image_Å": 12.5, "means_over_directions_in_r²SCAN": {"optical_permittivity": 4.88, "static_permittivity": 23.6, "mean_longitudinal_optical_phonon_meV": 83}, "masses_of_one_band_and_valley_in_HSE06": {"electron": {"density_of_states": 1.8, "harmonic_mean": 1.8}, "hole": {"density_of_states": 2.5, "harmonic_mean": 1.7}}}, "run_times": ["HSE06 relaxation and search for lower electronic states in our DFT code, 3 runs (143 atoms): 26 to 29 s each on one H100.", "HSE06 in our DFT code: both charges' relaxations, the points of both curves, and the searches for lower electronic states (143 atoms): 194 s on one H100.", "HSE06 relaxation of the perfect supercell, and band edges in the primitive cell, in our DFT code (144 atoms): 24 s on one H200.", "HSE06 electron–phonon couplings with the band edges in our DFT code (143 atoms): 150 s on one H100.", "DD-r²SCAN in our DFT code: both charges' relaxations, the points of both curves, and the searches for lower electronic states (143 atoms): 236 s on one H100.", "DD-r²SCAN relaxation of the perfect supercell, and band edges in the primitive cell, in our DFT code (144 atoms): 24 s on one H200.", "HISS in our DFT code: both charges' relaxations, the points of both curves, and the searches for lower electronic states (143 atoms): 375 s on one H100.", "HISS relaxation of the perfect supercell, and band edges in the primitive cell, in our DFT code (144 atoms): 34 s on one H200.", "r²SCAN in our DFT code: both charges' relaxations, the points of both curves, and the searches for lower electronic states (143 atoms): 827 s on 32 vCPUs (Intel Xeon 6975P-C).", "r²SCAN relaxation of the perfect supercell, and band edges in the primitive cell, in our DFT code (144 atoms): 17 s on 32 vCPUs (AMD EPYC)."]}